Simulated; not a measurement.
{"formula": "CrFeP2", "space_group": "Pmn2_1", "property": "electric field gradients and quadrupole couplings", "method": {"name": "r²SCAN", "program": "dft", "known_error": "In our tests on 74 crystals, none a known magnet or with a U, 83 quadrupole couplings lay typically 10% from the measured ones, but small ones can be far off, and in four salts with nearly degenerate d orbitals Fe's Mössbauer splittings were mostly 1.6 to 3 times too large."}, "notes": ["The gradients are for atoms at rest. Vzz is the tensor's principal value of largest size. A coupling is the size of eQVzz/h, for the isotope's tabulated quadrupole moment Q (Stone, IAEA, INDC(NDS)-0833, 2021). A site's number counts its element's sites in the structure's order.", "The gradients are those of the magnetic state, whose order, uneven filling of the orbitals or slight distortion can give a site a gradient or an asymmetry that the structure's symmetry forbids. Where it makes a site's atoms differ, the largest is given. An NQR line leaves out the hyperfine field of that order, which would split it.", "The remaining notes are on the crystal's structure and ground state.", "r²SCAN puts the magnetic metals Cr, Fe and Co too low in energy beside many of their compounds, so one that has been made can seem unstable, most of all where that element is among its competing phases.", "r²SCAN can give a metal moments that are too large, or that the real one lacks, and can choose the wrong order."], "caution": "Some of these results are doubtful; see the notes after them.", "structure": {"cell": {"a": 3.248, "b": 5.192, "c": 5.854}, "sites": [["Cr", "2a", 0, 0.2447, 0], ["Fe", "2a", 0, 0.7479, 0.1036], ["P", "2a", 0, 0.0669, 0.3739], ["P", "2a", 0, 0.5565, 0.7269]], "relaxed_in": "r²SCAN", "starting_structure": "a calculated one from the Open Quantum Materials Database"}, "values": {"sites": {"Cr": {"Vzz_1e21_V_per_m2": 1.22, "asymmetry": 0.93, "Vzz_axis": "along a", "isotope": "53Cr", "quadrupole_coupling_size_MHz": 4.42, "highest_NQR_line_MHz": 2.51}, "Fe": {"Vzz_1e21_V_per_m2": -3.96, "asymmetry": 0.86}, "P1": {"Vzz_1e21_V_per_m2": -2.5, "asymmetry": 0.05}, "P2": {"Vzz_1e21_V_per_m2": -6.44, "asymmetry": 0.93}}}, "ground_state": {"method": "r²SCAN", "program": "dft", "energy_above_hull_meV_per_atom": 55, "magnetic_order": "ferromagnetic"}, "notes_on_the_results": {"notes": ["By Löwdin's projections, Cr's d orbitals hold 5.27 electrons, and dxy + dx²−y² − (dxz + dyz)/2 − dz² is −0.05, with z along the axis of Vzz. These counts move charge from anions to cations, so they compare only between sites with like neighbours, and to about 0.03 electron. A positive imbalance makes Vzz more positive, but uneven p orbitals, which aren't counted, often outweigh it.", "At Fe, P1 and P2, a coarser mesh of k-points may change the gradient by up to a quarter, or by 0.04 × 10²¹ V/m² where it is small.", "Where the asymmetry is near 1, Vzz's sign and axis say little.", "The remaining notes are on the crystal's structure and ground state.", "Another structure of this formula, one from the Materials Project in space group Pmc2_1, lies 16 meV per atom below the crystal."]}, "run_times": {"this_property": ["r²SCAN single point with electric field gradients, 2 runs (8 atoms, spin-polarised): 55 s (1,872 k-points) and 2.0 min (3,960 k-points) on 16 vCPUs (AMD EPYC).", "r²SCAN single point (8 atoms, 896 k-points, spin-polarised): 42 s on 16 vCPUs (AMD EPYC).", "Together these used 57 vCPU-minutes."]}}